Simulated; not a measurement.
{"material": "amorphous SiO₂/largely crystalline HfO₂ with an oxide layer of 50% Na and 50% Zr", "family": "dipole layers between amorphous silica and largely crystalline hafnia", "design": {"dopant": "Zr", "codopant": "Na", "share": 50}, "added_cations_1e14_per_cm2": {"Na": 3.63, "Zr": 3.63}, "method": "Learned potentials made this structure. NEP89 quenched the two films, and PET-MAD relaxed them, and then, with every mass set to 25 u, melted the middle of the stack at 5000 K, held it at 3200 K for 4.5 ps, cooled it to 1400 K in 9 ps and then to 100 K, and relaxed it. r²SCAN at 500 eV (PAW, Γ point, dipole correction) then relaxed it for up to 12 steps, towards 0.12 eV/Å. Atoms tagged 0 stayed where the potentials put them, and those tagged 2 moved as one body. The undoped stacks' and crystalline oxides' values were calculated beforehand in the DFT code, with the same PAW files. A threshold shift is the vacuum step of a blank, which is the same stack with a layer of HfO₂, less this stack's.", "check_against_measurements": "This method missed its check: for six elements, differences between mean shifts were 0.32 V off, where 0.25 was allowed and predicting no change gives 0.44. That supports a large change's direction, and not its size. The other quantities are unchecked. No measured shift was compared for Na. No measured shift was compared for Zr.", "limits": "There is no silicon channel, gate metal or fixed charge, and the layer was put at the interface by hand. The potentials have no explicit long-range electrostatics. PET-MAD's energies favour large dipoles more than r²SCAN's do, so it probably exaggerates differences between layers. The slab's free faces can set its gap. The melt's height is fixed by an assumed volume for each oxide, which the added thickness mostly repeats.", "note": "This is one small glass. Its step scatters from glass to glass by 0.6 to 1.2 V, depending on the layer, so only the mean of many is a prediction. A state's shares are as the DFT code divides it among the atoms, and another division would give other shares.", "zero_of_the_shifts": "The blank only adds HfO₂ to HfO₂, which should shift nothing, yet its vacuum step lies 0.26 ± 0.05 V from that of the stack with no layer, for an unknown cause. So the zero of these shifts is unsure by about that much, and those from the blank were mostly more negative than the measured ones.", "threshold_shift_of_all_cells_V": {"mean": -0.966, "standard_error": 0.083, "cells": 127, "mean_from_the_stack_with_no_layer": -0.701}, "r2SCAN": {"vacuum_step_hafnia_less_silica_eV": -0.362, "slab_gap_eV": 3.894, "highest_filled_state_shares": {"O": 0.94, "Si": 0.02, "Hf": 0.03, "Zr": 0.01, "Na": 0.0}, "lowest_empty_state_shares": {"O": 0.4, "Si": 0.0, "Hf": 0.59, "Zr": 0.01, "Na": 0.0}, "threshold_shift_V": -1.139, "largest_force_left_eV_per_angstrom": 0.251, "dopants": {"Na": {"effective_coordination_number": 3.99, "oxygen_bond_angstrom": 2.394, "share_of_its_oxygens_on_Si": 0.72, "share_of_its_oxygens_on_Hf": 0.39}, "Zr": {"effective_coordination_number": 4.72, "oxygen_bond_angstrom": 2.072, "share_of_its_oxygens_on_Si": 0.24, "share_of_its_oxygens_on_Hf": 0.71}}, "Si_O_Si_bridges": 42, "oxygens_on_one_Si": 12, "O_O_bonds": 0}, "structure_from_the_learned_potentials": {"cell_angstrom": [10.5, 10.5, 29.0], "elements": "O Si O O O O Si O O O Si O O O Si O O Si O Si O Si O O O Si O Si Si O Si Si O O O O Si O O O O O Si O O O O O Si Si Si Si O O O O O O O O Si O O Si Si Si O O Si O Si O O Hf O Hf Hf Hf Hf O Hf O Hf Hf O O Hf O Hf O Hf O Hf O O Hf O O O Hf O Hf O O O O O O O O O O Hf O O O O O O O O O O O Hf Hf Hf O Hf O O Hf O O O O Hf O Hf O Hf O O O Zr O Na O O O O Na Na O O Zr O Zr Na O Zr O", "tags": "010100001001101001000101011101000010001111011110110101011011111010010011112211221221121212112222111112212221122121222111122212211112121112222121111111111111111111", "positions_angstrom": [[2.121, 7.28, 5.474], [6.402, 9.666, 9.904], [10.264, 1.556, 8.209], [2.775, 0.571, 17.222], [2.691, 8.242, 7.964], [8.355, 8.876, 7.029], [4.831, 10.38, 6.358], [0.05, 10.174, 6.248], [6.51, 1.964, 12.357], [6.27, 8.581, 8.597], [0.687, 0.964, 6.985], [1.41, 1.224, 12.675], [1.248, 2.276, 10.22], [10.127, 7.461, 5.845], [2.605, 0.653, 13.658], [0.096, 8.623, 8.261], [5.405, 4.219, 6.624], [5.03, 5.098, 10.365], [1.073, 3.748, 7.814], [0.381, 2.865, 8.968], [3.674, 9.359, 5.779], [8.956, 3.726, 10.971], [3.021, 3.514, 5.951], [7.826, 9.395, 10.625], [0.8, 4.905, 5.49], [7.665, 6.592, 16.853], [6.64, 5.336, 13.619], [2.041, 4.868, 13.551], [0.868, 6.426, 6.058], [5.192, 3.462, 10.576], [1.425, 3.586, 6.239], [3.498, 0.993, 8.58], [4.831, 1.484, 5.884], [4.603, 10.494, 7.95], [6.209, 0.86, 9.892], [6.742, 6.724, 6.867], [9.913, 8.779, 6.799], [4.023, 2.496, 8.182], [3.262, 0.356, 10.078], [1.798, 6.277, 12.63], [8.05, 10.049, 13.229], [8.553, 5.039, 11.809], [6.857, 8.356, 7.111], [3.59, 5.752, 10.786], [3.742, 0.068, 12.631], [9.897, 3.95, 9.67], [6.164, 5.941, 11.129], [1.055, 6.288, 7.677], [2.464, 6.838, 11.253], [7.255, 5.972, 12.297], [1.317, 7.613, 8.567], [8.525, 8.928, 12.111], [0.813, 2.128, 5.836], [10.067, 8.894, 11.894], [2.126, 0.716, 7.728], [0.429, 1.357, 15.743], [1.848, 3.762, 12.343], [6.137, 9.443, 6.115], [7.722, 2.944, 10.309], [1.382, 7.089, 10.069], [3.755, 9.769, 11.241], [9.838, 2.722, 11.976], [6.816, 7.079, 15.595], [5.452, 5.758, 7.237], [6.325, 2.261, 10.786], [3.242, 7.932, 6.446], [4.287, 6.706, 6.631], [5.202, 9.193, 10.865], [4.372, 2.923, 6.639], [5.309, 5.519, 8.844], [0.999, 2.518, 11.84], [7.853, 7.46, 12.541], [3.831, 2.152, 19.479], [9.711, 9.114, 19.306], [2.558, 3.419, 21.505], [4.308, 4.833, 21.991], [5.944, 5.419, 18.909], [2.473, 3.744, 19.149], [4.308, 10.08, 22.004], [6.062, 5.945, 21.71], [5.952, 1.854, 19.555], [9.557, 3.416, 21.509], [0.808, 4.831, 21.991], [2.574, 0.559, 19.244], [1.623, 7.872, 16.292], [2.558, 0.693, 21.708], [5.933, 8.812, 19.18], [4.307, 8.707, 23.476], [7.095, 2.846, 16.658], [7.804, 3.458, 23.463], [5.264, 5.582, 15.116], [4.188, 7.343, 15.13], [9.559, 2.165, 23.093], [2.557, 8.667, 21.521], [4.304, 3.461, 23.461], [0.809, 10.079, 22.004], [7.407, 4.987, 16.992], [2.827, 3.449, 17.185], [2.615, 8.886, 18.602], [0.526, 6.542, 17.424], [10.077, 9.603, 17.465], [7.81, 4.831, 21.994], [0.807, 6.265, 23.522], [7.908, 2.052, 19.776], [4.308, 1.022, 23.521], [6.055, 3.421, 21.507], [6.055, 8.668, 21.521], [7.158, 7.186, 18.35], [7.936, 4.837, 19.83], [0.808, 1.021, 23.522], [0.811, 3.46, 23.461], [1.253, 2.095, 19.134], [2.558, 7.412, 23.1], [4.208, 4.808, 19.908], [7.813, 6.265, 23.524], [9.558, 0.688, 21.713], [6.06, 0.694, 21.71], [0.751, 4.598, 19.954], [5.406, 3.538, 15.702], [6.896, 1.187, 15.309], [0.77, 10.127, 19.96], [9.559, 5.943, 21.706], [9.556, 8.665, 21.519], [4.308, 6.266, 23.52], [9.361, 3.484, 19.357], [7.806, 10.079, 22.006], [6.058, 2.169, 23.091], [4.599, 7.316, 19.508], [4.039, 2.173, 16.426], [3.31, 1.703, 14.637], [8.969, 2.661, 17.489], [2.559, 2.17, 23.09], [4.608, 10.274, 19.883], [2.557, 5.945, 21.705], [9.231, 6.921, 16.6], [2.431, 6.12, 18.212], [2.544, 7.347, 19.773], [7.808, 1.02, 23.526], [9.56, 7.411, 23.1], [0.808, 8.706, 23.476], [6.06, 7.414, 23.102], [7.76, 9.657, 19.759], [7.803, 8.705, 23.477], [5.218, 8.956, 17.364], [1.191, 10.106, 16.378], [0.321, 7.4, 19.237], [6.4, 9.288, 15.326], [0.812, 4.663, 14.615], [6.052, 3.523, 18.459], [4.904, 5.881, 17.192], [1.954, 9.945, 14.495], [9.242, 5.993, 14.322], [10.235, 10.11, 10.1], [5.744, 1.379, 17.552], [0.092, 4.588, 17.48], [10.358, 3.203, 15.982], [8.628, 3.107, 14.904], [3.766, 7.603, 17.019], [2.33, 7.905, 14.038], [3.514, 4.94, 14.156], [7.862, 1.488, 13.737], [2.932, 8.383, 11.532]]}, "structure_after_r2SCAN": {"cell_angstrom": [10.5, 10.5, 29.0], "elements": "O Si O O O O Si O O O Si O O O Si O O Si O Si O Si O O O Si O Si Si O Si Si O O O O Si O O O O O Si O O O O O Si Si Si Si O O O O O O O O Si O O Si Si Si O O Si O Si O O Hf O Hf Hf Hf Hf O Hf O Hf Hf O O Hf O Hf O Hf O Hf O O Hf O O O Hf O Hf O O O O O O O O O O Hf O O O O O O O O O O O Hf Hf Hf O Hf O O Hf O O O O Hf O Hf O Hf O O O Zr O Na O O O O Na Na O O Zr O Zr Na O Zr O", "tags": "010100001001101001000101011101000010001111011110110101011011111010010011112211221221121212112222111112212221122121222111122212211112121112222121111111111111111111", "positions_angstrom": [[2.121, 7.28, 5.474], [6.472, 9.658, 9.924], [10.264, 1.556, 8.209], [1.85, 1.297, 16.774], [2.691, 8.242, 7.964], [8.355, 8.876, 7.029], [4.831, 10.38, 6.358], [0.05, 10.174, 6.248], [6.88, 2.02, 12.283], [6.27, 8.581, 8.597], [0.687, 0.964, 6.985], [1.47, 1.187, 12.535], [1.26, 2.205, 10.161], [10.127, 7.461, 5.845], [2.654, 0.755, 13.604], [0.096, 8.623, 8.261], [5.405, 4.219, 6.624], [5.086, 5.099, 10.374], [1.073, 3.748, 7.814], [0.381, 2.865, 8.968], [3.674, 9.359, 5.779], [8.941, 3.705, 10.947], [3.021, 3.514, 5.951], [7.898, 9.34, 10.631], [0.8, 4.905, 5.49], [7.061, 7.138, 16.388], [6.441, 5.449, 13.535], [1.842, 4.932, 13.371], [0.868, 6.426, 6.058], [5.266, 3.469, 10.622], [1.425, 3.586, 6.239], [3.498, 0.993, 8.58], [4.831, 1.484, 5.884], [4.603, 10.494, 7.95], [6.286, 0.849, 9.903], [6.742, 6.724, 6.867], [9.913, 8.779, 6.799], [4.023, 2.496, 8.182], [3.3, 0.364, 10.086], [1.652, 6.335, 12.48], [8.052, 10.049, 13.228], [8.519, 4.968, 11.851], [6.857, 8.356, 7.111], [3.66, 5.791, 10.829], [3.836, 0.104, 12.655], [9.975, 3.983, 9.72], [6.26, 5.989, 11.012], [1.055, 6.288, 7.677], [2.515, 6.875, 11.222], [7.24, 5.969, 12.274], [1.317, 7.613, 8.567], [8.542, 8.925, 12.153], [0.813, 2.128, 5.836], [10.113, 8.855, 12.054], [2.126, 0.716, 7.728], [-0.382, 1.416, 15.0], [1.713, 3.807, 12.18], [6.137, 9.443, 6.115], [7.751, 3.017, 10.112], [1.411, 7.116, 10.056], [3.823, 9.798, 11.255], [9.801, 2.618, 11.905], [6.167, 7.61, 15.158], [5.452, 5.758, 7.237], [6.453, 2.28, 10.767], [3.242, 7.932, 6.446], [4.287, 6.706, 6.631], [5.268, 9.209, 10.898], [4.372, 2.923, 6.639], [5.309, 5.519, 8.844], [0.966, 2.485, 11.759], [7.925, 7.422, 12.523], [3.229, 2.764, 18.656], [9.031, 9.707, 18.86], [1.952, 4.031, 21.015], [3.702, 5.446, 21.501], [5.448, 5.887, 18.466], [1.901, 4.475, 18.619], [3.702, 10.693, 21.515], [5.456, 6.558, 21.221], [5.466, 2.383, 19.16], [8.951, 4.028, 21.019], [0.202, 5.443, 21.501], [1.862, 1.246, 18.767], [0.868, 8.126, 15.825], [1.952, 1.306, 21.219], [5.229, 9.43, 18.574], [3.701, 9.319, 22.986], [6.753, 3.159, 16.25], [7.198, 4.07, 22.974], [4.9, 5.858, 14.846], [3.532, 7.474, 14.59], [8.953, 2.777, 22.603], [1.951, 9.279, 21.031], [3.698, 4.074, 22.972], [0.203, 10.691, 21.515], [6.766, 5.526, 16.524], [2.13, 4.018, 16.673], [1.854, 9.501, 17.845], [-0.159, 6.979, 17.155], [9.415, 10.012, 17.003], [7.204, 5.443, 21.504], [0.202, 6.877, 23.032], [7.359, 2.624, 19.401], [3.702, 1.634, 23.031], [5.449, 4.033, 21.017], [5.45, 9.281, 21.031], [6.515, 7.752, 17.868], [7.389, 5.405, 19.342], [0.203, 1.633, 23.033], [0.205, 4.072, 22.972], [0.568, 2.829, 18.743], [1.952, 8.024, 22.61], [3.667, 5.355, 19.418], [7.208, 6.877, 23.035], [8.952, 1.3, 21.224], [5.454, 1.306, 21.221], [0.137, 5.286, 19.453], [5.007, 3.824, 15.475], [6.844, 1.443, 15.146], [0.144, 10.725, 19.458], [8.953, 6.556, 21.217], [8.95, 9.277, 21.03], [3.702, 6.878, 23.03], [8.902, 4.024, 18.914], [7.201, 10.691, 21.517], [5.452, 2.781, 22.602], [3.9, 8.002, 19.039], [3.56, 2.686, 16.33], [3.217, 1.931, 14.503], [8.592, 2.962, 17.191], [1.953, 2.782, 22.6], [3.883, 10.865, 19.395], [1.951, 6.558, 21.216], [8.635, 7.403, 16.193], [1.81, 6.66, 17.855], [1.902, 8.13, 19.241], [7.202, 1.632, 23.036], [8.954, 8.024, 22.61], [0.202, 9.319, 22.986], [5.454, 8.026, 22.612], [7.081, 10.272, 19.251], [7.197, 9.318, 22.988], [4.496, 9.419, 16.763], [0.627, 10.323, 16.022], [-0.298, 8.02, 18.869], [5.808, 9.81, 14.795], [0.561, 4.736, 14.349], [5.549, 3.996, 18.014], [4.286, 6.313, 16.804], [2.0, 10.099, 14.502], [9.301, 6.226, 14.11], [10.578, 10.09, 10.308], [5.341, 1.726, 17.243], [-0.559, 5.04, 17.045], [10.114, 3.406, 15.769], [8.425, 3.501, 14.707], [3.131, 7.963, 16.383], [1.403, 8.268, 13.505], [3.313, 4.946, 13.934], [8.18, 1.522, 13.8], [2.937, 8.444, 11.482]]}, "run_times": ["melt and quench of 2 cells with the learned potential PET-MAD, 64 runs (162 atoms): 2,088 to 6,656 s each on 4 vCPUs (AMD EPYC, Intel Xeon).", "r²SCAN relaxation, 127 runs (162 atoms): 109 to 982 s each on 16 vCPUs (AMD EPYC, Intel Xeon).", "HSE06 single point, 4 runs (162 atoms): 477 to 1,001 s each on 16 vCPUs (AMD EPYC, Intel Xeon)."]}